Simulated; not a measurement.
{"property": "binding energies and charge levels of a defect pair", "host": "zinc-blende InP", "formula": "InP", "space_group": "F-43m", "defect": "S on a site of P next to S on a site of P", "symbol": "S_P–S_P", "method": "The defects' values and the gaps are calculated by DFT, and not measured. The main ones are the hybrid HSE06's, with r²SCAN's beside them where those were obtained. The program is the DFT code, a plane-wave PAW code, at 420 eV, with one mean-value k-point in each supercell. In every functional the cell is held at r²SCAN's lattice, and the host's sites and the distances between them are r²SCAN's. At each charge r²SCAN relaxed many starts in the small cell (sites, bonds made or broken, spins and random moves), and the best of those in the main cell. HSE06 then relaxed the best few at the charges that might be stable, with further starts where a carrier might settle on one atom. In the main cell the lowest states' energies add r²SCAN's change from that k-point to a 2×2×2 mesh. Charged cells have Kumagai and Oba's correction (Phys. Rev. B 89, 195205), by our own code, with the static permittivity. Band edges are the perfect crystal's in the same functional, a hybrid's from a coarse mesh plus r²SCAN's change to a fine one, and they aren't shifted to the measured gap. As a check of the size, r²SCAN's lowest structures were relaxed again in the large cell. There is no spin–orbit coupling, dispersion term or vibrational energy. Each run's spin is collinear and fixed. Open shells with no net spin were tried only on dangling bonds in a covalent crystal, or where some moments had turned over by themselves. Holes on separate anions were mostly tried only with parallel spins, so their net spin is undecided.", "known_error": "Against 60 measured levels of pairs, most of them in Si and none a deep one in an oxide, this method's HSE06 missed by 0.09 eV on average and by at most 0.42, so close levels or spins may be in the wrong order, and 14 of the 60 came out metastable or at or beyond a band's edge. Against 18 measured binding energies HSE06 missed by 0.21 eV on average and by at most 0.74, nearly always binding too strongly. Other functionals' values weren't checked against measurements. Levels in wide-gap oxides and nitrides are probably less sure, since they move with the share of exact exchange. The large cell moved about 95% of r²SCAN's levels and bindings by 0.09 eV or less, though it tends to move a layered host's further. Searching 61 defects again, with three times the random moves, found a lower state in HSE06 for 5 of them, by 0.2 to 0.5 eV, and at 7 of 183 stable charges.", "definitions": "The two parts are nearest neighbours of their kinds of site, and an interstitial lies beside its partner or on an atom beside it. A binding energy is the separate parts' energy less the pair's, so it's positive where they attract. At a fixed charge the parts share it in the cheapest way that their counted states allow, which may leave a hole (h⁺) or an electron (e⁻) to the crystal. At a given Fermi level each has its own stable charge, and electrons come and go at that level. A neutral defect is the lowest of its neutral state and its charged ones with their carriers given to the crystal, at the band's edge or self-trapped. Each charge has the lowest sites, shape and spin that were found for it, so a level may join states on unlike sites. Levels are thermodynamic. Stable charges, structures and unlabelled values are HSE06's. A level at or just beyond an edge is of a localised state, and may lie inside the real gap, above all where HSE06's is too narrow. Another functional's values are for the same charges, from its own valence band, and may lie outside its own gap. They're left out where no such state was obtained in it, or its lowest isn't counted. A state isn't counted if a carrier has over 30% of its weight spread on the far half of the atoms, so shallow, hydrogen-like levels are missing, and such a donor or acceptor shows as charged across the gap. Nor is one in which the host breaks down at an extreme charge, by joining its anions with more holes than the parts bring or by further atoms leaving their sites, though most that have a milder charge's shape do count, as do most pairs with v_O at +2. Such states weren't searched in full. A state's energy is its cell's less the perfect cell's, with its electrons exchanged at the valence band's top and no reservoir for its atoms. Its nearest atoms are in Å from its middle. An atom's moment is the spin in its share of the cell, which can be a neighbour's dangling bond's. A small v is a vacancy.", "notes_with_values_in_HSE06_unless_they_name_another_method": [], "band_gap_eV": {"HSE06": 1.35, "r2SCAN": 1.03}, "binding_energies": {"at_fixed_charge": [{"reaction": "S_P(+1) + S_P(+1) → S_P–S_P(+2)", "binding_eV": {"HSE06": -0.28, "r2SCAN": -0.28, "r2SCAN_in_the_large_cell": -0.28}}], "by_fermi_level_in_HSE06": [{"fermi_level": "the valence band's top", "reaction": "S_P(+1) + S_P(+1) → S_P–S_P(+2)", "binding_eV": {"HSE06": -0.28}}, {"fermi_level": "mid-gap", "reaction": "S_P(+1) + S_P(+1) → S_P–S_P(+2)", "binding_eV": {"HSE06": -0.28}}, {"fermi_level": "the conduction band's bottom", "reaction": "S_P(+1) + S_P(+1) → S_P–S_P(+2)", "binding_eV": {"HSE06": -0.28}}], "between_neutral_defects_in_HSE06": {"binding_eV": {"HSE06": -0.28}, "with_their_carriers_in_the_crystal": ["S_P–S_P(+2)", "S_P(+1)"]}, "further_apart_in_r2SCAN": {"charge": 2, "about": "Some pairings beyond nearest neighbours, on the nearest pair's kinds of site, each relaxed once at its spin, with no search. A negative energy means that it's bound more strongly.", "pairings": [{"sites_apart_Å": 5.91, "energy_above_the_nearest_pair_eV": {"r2SCAN": -0.09}}]}}, "stable_charges_in_HSE06": [2], "charge_transition_levels": [], "parts_alone": {"S_P": {"stable_charges_in_HSE06": [1], "charge_transition_levels": []}}, "states": [{"method": "HSE06, with r²SCAN's change to the finer mesh in its energy", "charge": 2, "stable_for_fermi_levels_eV": [0.0, 1.35], "net_spin_μB": 0, "structure": "One S lies on a 4-fold site of P, with 4 In at 2.61 to 2.69 Å. One S lies on a 4-fold site of P, with 4 In at 2.61 to 2.68 Å. Those two atoms are 4.14 Å apart.", "energy_eV": {"HSE06": -295.372}, "of_which_Kumagai_Oba_correction_eV": 0.345, "nearest_atoms": ["S 0.00 1.47 -1.47", "S 0.00 -1.47 1.47", "In 1.58 0.00 0.00", "In -1.53 -0.05 -3.03", "In -1.53 0.06 3.03", "In -1.53 -3.03 -0.06", "In -1.53 3.03 0.05", "In 1.54 -3.02 3.02", "In 1.54 3.02 -3.02"]}, {"method": "HSE06, with r²SCAN's change to the finer mesh in its energy", "charge": 0, "stable_for_fermi_levels_eV": null, "net_spin_μB": 0, "structure": "One In lies between the sites, with 1 S at 2.51 Å, 2 P at 2.59 Å and 1 In at 2.83 Å. One S lies on a 4-fold site of P, with 3 In at 2.53 to 2.55 Å. One S lies between the sites, with 3 In at 2.51 to 2.52 Å. A 4-fold site of P is empty, 1.98 Å from the In, 4.29 Å from the S and 1.25 Å from the S. A 4-fold site of In is empty, 1.19 Å from the In, 2.68 Å from the S and 2.50 Å from the S. The two empty sites are 2.56 Å apart.", "energy_eV": {"HSE06": -292.235}, "of_which_Kumagai_Oba_correction_eV": 0}], "search": {"charges_tried": [0, 1, 2, 3, 4], "r2SCAN_relaxations_in_the_small_cell": 231, "r2SCAN_relaxations_in_the_main_cell": 13, "HSE06_relaxations": 5}, "host_crystal": {"lattice": "relaxed in r²SCAN", "primitive_cell_Å": ["2.9536 -2.9536 0.0000", "-2.9536 0.0000 -2.9536", "2.9536 2.9536 0.0000"], "atoms_Å": ["In 0.0000 0.0000 0.0000", "P 1.4768 -1.4768 -1.4768"], "static_permittivity_in_r2SCAN_xx_yy_zz": [12.7, 12.7, 12.7], "supercells": {"small": {"atoms": 64, "nearest_image_Å": 11.8}, "main": {"atoms": 216, "nearest_image_Å": 17.7, "matrix": [[-3, -6, -3], [-3, 0, 3], [-3, 0, -3]], "k_point": [0.23, -0.23, -0.25]}, "large": {"atoms": 512, "nearest_image_Å": 23.6}}}, "run_times": ["search of many r²SCAN relaxations, four at a time, in the small cell, 7 runs (64 atoms): 772 to 1,727 s each on 16 vCPUs (AMD EPYC).", "r²SCAN relaxation, in the main cell, 15 runs: 4 to 16 s each on one H100.", "HSE06 band edges, in the primitive cell (2 atoms): 10 s on 32 vCPUs (AMD EPYC).", "r²SCAN band edges, in the primitive cell, 2 runs (2 atoms): 5 to 24 s each on 32 vCPUs (AMD EPYC).", "HSE06 relaxation, in the main cell, 6 runs: 12 to 54 s each on one H100.", "r²SCAN single point, in the main cell on 2×2×2 k-points, 11 runs: 8 to 9 s each on one H100.", "r²SCAN single point, in the main cell, 4 runs: 4 s each on one H100.", "r²SCAN relaxation, in the large cell, 2 runs: 12 to 16 s each on one H100."]}